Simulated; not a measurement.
{"formula": "CsKCuBr4", "space_group": "P2_1/m", "property": "band gap", "method": {"name": "HSE06, without phonons or spin–orbit coupling", "program": "dft", "known_error": "In our tests on 44 magnetic insulators of 3d metals, HSE06 missed the measured gap, mostly an edge of absorption, by 0.7 eV on average, and was usually too wide."}, "notes": ["Whether the gap is direct is judged in the zone of the magnetic cell, which is twice as large as the crystal's primitive cell and folds its bands.", "The remaining notes are on the crystal's structure and ground state.", "r²SCAN+rVV10 can choose the wrong magnetic order, or give one to a crystal that really has none."], "caution": "The crystal's structure or ground state is in some doubt; see the notes after the results.", "structure": {"cell": {"a": 6.323, "b": 7.668, "c": 9.715, "beta": 100.76}, "sites": [["Cs", "2e", 0.2335, 0.25, 0.4132], ["K", "2e", 0.6628, 0.25, 0.9557], ["Cu", "2e", 0.1219, 0.25, 0.7929], ["Br", "2e", 0.1853, 0.25, 0.0418], ["Br", "2e", 0.7906, 0.25, 0.6331], ["Br", "4f", 0.282, 0.5181, 0.7461]], "relaxed_in": "r²SCAN+rVV10", "starting_structure": "a calculated one from the Alexandria database"}, "values": {"band_gap_eV": 1.55, "gap_type": "indirect, but nearly direct", "least_direct_gap_eV": 1.58, "sizes_of_the_largest_moments_within_atomic_spheres_μB": {"Cu": 0.6}}, "ground_state": {"method": "r²SCAN+rVV10", "program": "dft", "energy_above_hull_meV_per_atom": 30, "band_gap_eV": 0.18, "magnetic_order": "antiferromagnetic", "kind_of_order_is_decided_in_this_method": false}, "notes_on_the_results": {"notes": ["The remaining notes are on the crystal's structure and ground state.", "The magnetic order is undecided, since the lowest states are too close to rank with confidence.", "The gap depends on the order: in r²SCAN+rVV10 and on the same k-points, another state, with a net moment of 1.0 μB per formula unit, has a gap that is 0.10 eV narrower."]}, "run_times": {"this_property": ["HSE06 single point with band energies, 2 runs (28 atoms, 9 k-points, bands at 7 k-points, spin-polarised): 75 to 77 s each on 32 vCPUs (Intel Xeon)."]}}